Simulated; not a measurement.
{"formula": "Tl2PdF8", "space_group": "C2/m", "property": "band gap", "method": {"name": "HSE06, without phonons or spin–orbit coupling", "program": "dft", "known_error": "In our one test on a magnet of a 4d or 5d metal HSE06's gap was about 2 eV wider than the measured one, and in 44 magnetic insulators of 3d metals it missed by 0.7 eV on average."}, "notes": ["Whether the gap is direct is judged in the zone of the magnetic cell, which is twice as large as the crystal's primitive cell and folds its bands.", "Spin–orbit coupling, which is left out, may change this gap.", "The remaining notes are on the crystal's structure and ground state.", "r²SCAN can choose the wrong magnetic order, or give one to a crystal that really has none."], "values": {"band_gap_eV": 1.8, "gap_type": "direct", "least_direct_gap_eV": 1.8, "band_gap_with_spin_orbit_eV": null}, "structure": {"cell": {"a": 9.336, "b": 6.949, "c": 5.027, "beta": 105.8}, "sites": [["Tl", "4i", 0.3248, 0, 0.5775], ["Pd", "2a", 0, 0, 0], ["F", "4i", 0.1381, 0, 0.7344], ["F", "4i", 0.4328, 0, 0.235], ["F", "8j", 0.1555, 0.1972, 0.263]], "relaxed_in": "r²SCAN", "starting_structure": "a calculated one from the Alexandria database"}, "ground_state": {"method": "r²SCAN", "program": "dft", "energy_above_hull_meV_per_atom": 30, "band_gap_eV": 0.6, "band_gap_with_spin_orbit_eV": 0.56, "magnetic_order": "antiferromagnetic"}, "notes_on_the_results": {"notes": ["HSE06 with spin–orbit coupling isn't set up here for magnets. The change that the coupling makes in r²SCAN would leave a gap of 1.76 eV, but what it does to this partly filled shell there needn't hold in HSE06."]}, "run_times": {"this_property": ["HSE06 single point with band energies (22 atoms, 30 k-points, bands at 7 k-points, spin-polarised): 47 s on 16 vCPUs (AMD EPYC)."]}}